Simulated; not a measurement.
{"step": "cyclo[CCHCHCHCH]* → cyclo[CCCHCHCH]* + H*", "face": "Ni₂Al₃(10-11)", "about": "Part of a network of reactions for the thermal atomic layer deposition of Ni2Al3 on itself. The slab was cut from the crystal at rev-vdW-DF2's lattice (a = 4.023, c = 4.895 Å), and is 8.5 Å thick, with its lowest 56% of atoms held and Al outermost. In rev-vdW-DF2 it had the lowest surface energy of 27 endings of 9 low-index faces that aren't polar, each in its smallest cell, at chemical potentials midway between those of the film's equilibria with its two neighbouring solids. In rev-vdW-DF2's tests of this slab with Cl, CO and an adatom, a finer k-mesh than the energies' moved an energy of adsorption by up to 0.01 eV (0.9%), a wider cell (where the site was the same) by 0.01 eV (0.9%), and more held layers by 0.04 eV (2.9%), where the percentages are of those energies' mean size.", "method": "Plane-wave PAW DFT in our DFT code. rev-vdW-DF2 made the structures and vibrations, from starts that learned potentials proposed, and r²SCAN+rVV10, optB88-vdW and RPBE are single points on those structures. optB88-vdW is close kin to rev-vdW-DF2, so their agreement shows little, and RPBE has no dispersion, so it binds large fragments too weakly. A star marks what is adsorbed. Each fragment is alone in its cell on a clean face, where a film that grows is crowded and rough. Energies are electronic, with no zero-point energy unless they say so. The slab is Al60Ni30, with its lowest 50 atoms held, in a cell of 1.21 nm² by 27.5 Å, with a dipole correction. Its k-mesh is 2×2 shifted for structures and 3×3 for energies, which are extrapolated from a Gaussian smearing of 0.2 eV. Each energy had a search for lower electronic states. rev-vdW-DF2's also tested for a magnet, and the other methods have spin only where it found one. Wavenumbers are with the slab held still, so by the reduced mass the stretch of a bond to one of its atoms is too low, by up to about half where that atom is much the lighter. Reactants and products are each at their lowest found, and apart, from runs that aren't among those timed here. Atoms count as bonded within 1.22 times the sum of their covalent radii plus 0.1 Å, and hollows of different stacking aren't told apart.", "search": "The learned potential PET-MAD began 18 scans and 40 guesses with the bonds half made, and refined the lowest, which it also tried at 24 other places. Another learned potential climbed from 32 copies of the lowest tops. A second search began from a low pose of cyclo[CCHCHCHCH]* that DFT had relaxed, and DFT also tried pulling that apart. DFT tried 4 of the lowest paths, and a lower one may exist. Moves between sites and conformers are taken to be faster than the step. One calculator jumped between all these structures, which is the likely cause of any warning on its trajectory's energy.", "known_errors": ["Against 15 barriers of small molecules on Ru, Rh, Ir and NiAl, derived from measurements (three are those of functionals that match molecular beams, one of them RPBE), the mean absolute error was 0.41 eV (46% of the mean size) in rev-vdW-DF2, 0.50 (55%) in r²SCAN+rVV10, 0.35 (39%) in optB88-vdW and 0.16 (18%) in RPBE. On average rev-vdW-DF2 put the 7 from the gas 0.56 eV (77%) too low, the 5 splittings on the surface 0.29 eV (31%) too low and the 3 recombinations 0.28 eV (22%) too high. In rev-vdW-DF2, 29 differences between them of over 0.2 eV (0.87 on average) were 58% off, and 86% had the right sign. So rev-vdW-DF2 missed our pass mark (0.2 eV and 25%, with differences under 50% off and 85% right in sign). RPBE met it. Trends between faces are barely tested. No measured case had a halogen, a precursor or a large ligand, or was on Mo or a silicide.", "A random 162 steps were searched again on PET-MAD alone, about three times as hard and from another seed. In rev-vdW-DF2 its top was over 0.1 eV lower (about 14% of a typical barrier) in 24, and that much higher in 11. Only 10 of the lower ones were converged saddles that lead to the products, and those were at most 0.5 eV lower.", "As a test of the program alone, VASP made r²SCAN+rVV10 single points on the same structures for 1099 steps of smaller fragments without spin. Its barriers differed from our DFT code's by a mean 0.004 eV (0.6% of their mean size), and by at most 0.03."], "outcome": "The top is a saddle that was converged on DFT's forces, with a negative curvature along its mode. DFT relaxations from its two sides gave the structures before and after it. Those could stop at 0.05 eV/Å, so either may be a shelf and no true minimum.", "top_above_the_reactants_eV": {"rev-vdW-DF2": 1.36, "r²SCAN+rVV10": 1.3, "optB88-vdW": 1.38, "RPBE": 1.52, "range": "0.22 eV, 16% of their mean size (0.08 eV without RPBE)"}, "reaction_energy_eV": {"rev-vdW-DF2": -0.36, "r²SCAN+rVV10": -0.53, "optB88-vdW": -0.41, "RPBE": -0.24, "range": "0.29 eV, 75% of their mean size (0.17 eV without RPBE)", "signs": "agree"}, "rates": {"about": "By transition-state theory, at kT/h over the highest in free energy of the top and the two sides, with no tunnelling, diffusion or count of equivalent paths. Where two fragments meet, a constant is per site, and is to be multiplied by both coverages. The adsorbate's atoms vibrate harmonically on a rigid slab, with imaginary modes and those under 50 cm⁻¹ raised to that, which understates the entropy of what is loosely bound.", "°C": [200, 300, 400], "forward": {"rev-vdW-DF2_zero_point_change_to_the_top_eV": -0.17, "rev-vdW-DF2_prefactor_over_the_top_at_300_°C_per_s": "6.1e+12", "log10_rate_constant_per_s": {"rev-vdW-DF2": [0.0, 2.3, 3.9], "r²SCAN+rVV10": [0.6, 2.8, 4.4], "optB88-vdW": [-0.2, 2.1, 3.7], "RPBE": [-1.7, 0.9, 2.7], "range": [2.3, 1.9, 1.7], "range_without_RPBE": [0.8, 0.7, 0.7]}}, "backward": {"rev-vdW-DF2_zero_point_change_to_the_top_eV": -0.05, "rev-vdW-DF2_prefactor_over_the_top_at_300_°C_per_s": "6.5e+12", "log10_rate_constant_per_s": {"rev-vdW-DF2": [-5.0, -1.8, 0.4], "r²SCAN+rVV10": [-6.1, -2.8, -0.4], "optB88-vdW": [-5.8, -2.5, -0.2], "RPBE": [-5.4, -2.2, 0.1], "range": [1.1, 1.0, 0.8], "range_without_RPBE": [1.1, 1.0, 0.8]}}}, "in_rev-vdW-DF2": {"apart": {"cyclo[CCHCHCHCH]*": "C to 1 Al (×3)", "cyclo[CCCHCHCH]*": "C to 2 Al (×2); C to 1 Al", "H*": "H to 1 Al"}, "along_the_path": {"before": {"eV_against_the_top_on_the_structures_mesh": -0.87, "parting_C8–H9_Å": 1.1, "bonded": "C to 2 Al; C to 1 Al (×2)"}, "top": {"eV_against_the_top_on_the_structures_mesh": 0.0, "parting_C8–H9_Å": 1.65, "bonded": "C to 2 Al (×2); C to 1 Al; H to 1 Al"}, "after": {"eV_against_the_top_on_the_structures_mesh": -1.58, "parting_C8–H9_Å": 4.3, "bonded": "C to 2 Al (×2); C to 1 Al; H to 1 Al"}}, "at_the_top": {"bonds_to_the_slab_Å": {"C1–Al(s)": [1.98, 2.16], "C6–Al(s)": [2.32], "C8–Al(s)": [2.06, 2.08], "H9–Al(s)": [1.72]}, "own_bonds_Å": {"C1–C2": 1.45, "C2–H3": 1.09, "C2–C4": 1.4, "C4–H5": 1.09, "C4–C6": 1.42, "C6–H7": 1.09, "C1–C8": 1.47, "C6–C8": 1.45}, "bader_charge_e": -2.62, "bader_charges_e": {"C1": -1.06, "C2": -0.13, "H3": 0.03, "C4": -0.04, "H5": 0.04, "C6": -0.26, "H7": 0.03, "C8": -0.86, "H9": -0.36}, "work_function_eV": {"clean": 3.87, "with_it": 3.85}, "largest_move_of_a_slab_atom_Å": 0.28, "wavenumbers_cm-1": "1038i 101 133 219 238 252 331 544 568 630 711 754 823 847 858 998 1037 1063 1095 1160 1266 1362 1385 1436 3071 3094 3118", "structure_Å": "C1 0.00 0.00 1.44; C2 0.96 -0.15 2.51; H3 1.37 -1.10 2.87; C4 1.28 1.11 3.03; H5 1.99 1.31 3.83; C6 0.53 2.10 2.34; H7 0.45 3.15 2.64; C8 -0.34 1.43 1.39; H9 -1.91 1.78 1.73; Al(s) 1.60 -0.31 0.03; Al(s) -1.06 -1.00 0.10; Al(s) 0.90 2.49 0.08; Al(s) -1.82 1.88 0.02"}}, "run_times": ["a search for a fragment's poses with the learned potential PET-MAD (99 atoms): 919 s on 16 vCPUs (Intel Xeon).", "a search for a step's saddles with the learned potential PET-MAD, 2 runs (99 atoms): 1,401 to 1,653 s each on 16 vCPUs (AMD EPYC, Intel Xeon).", "rev-vdW-DF2 search for a saddle and its ends in our DFT code, with the learned potential PET-MAD choosing the steps, 4 runs (99 atoms): 855 to 1,298 s each on 16 vCPUs (AMD EPYC, Intel Xeon).", "rev-vdW-DF2 relaxation of a slab in our DFT code (90 atoms): 31 s on 16 vCPUs (AMD EPYC).", "rev-vdW-DF2 single point on a slab in our DFT code, with a search for lower electronic states, 3 runs (90 to 99 atoms): 22 to 587 s each on 16 vCPUs (AMD EPYC, Intel Xeon).", "r²SCAN+rVV10 single point on a slab in our DFT code, with a search for lower electronic states, 2 runs (90 to 99 atoms): 169 to 209 s each on 16 vCPUs (AMD EPYC, Intel Xeon).", "optB88-vdW single point on a slab in our DFT code, with a search for lower electronic states, 2 runs (90 to 99 atoms): 74 to 123 s each on 16 vCPUs (AMD EPYC, Intel Xeon).", "RPBE single point on a slab in our DFT code, with a search for lower electronic states, 2 runs (90 to 99 atoms): 74 to 205 s each on 16 vCPUs (AMD EPYC, Intel Xeon).", "searches for saddles and their ends with a learned potential, and not DFT (99 atoms): 7 s on one shared H100.", "rev-vdW-DF2 force constants of an adsorbate by finite differences in our DFT code, 2 runs (99 atoms): 518 to 699 s each on 16 vCPUs (AMD EPYC)."]}